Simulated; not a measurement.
{"formula": "CaBi2RuO8", "space_group": "P2/m", "property": "electric field gradients and quadrupole couplings", "method": {"name": "r²SCAN", "program": "dft", "known_error": "These runs use the DFT code's usual PAW data, as the ground state did."}, "notes": ["Spin–orbit coupling is left out, which can move the gradients at and beside Bi. In our tests it moved some heavy elements' by next to nothing, and Bi's in Bi₂Se₃ by over half.", "The gradients are those of the magnetic state, whose order, uneven filling of the orbitals or slight distortion can give a site a gradient or an asymmetry that the structure's symmetry forbids. Where it makes a site's atoms differ, the largest is given. An NQR line leaves out the hyperfine field of that order, which would split it.", "The gradient at Ru depends on how its open d shell is filled, which spin–orbit coupling, left out here, can change. In our tests on four salts of Fe with nearly degenerate d orbitals, the splittings were mostly 1.6 to 3 times too large.", "The remaining notes are on the crystal's structure and ground state.", "Without a U, r²SCAN can turn an insulating oxide or halide with moments into a metal.", "The magnetic orders were compared without spin–orbit coupling, which is strong on Ru, and can change which is lowest.", "r²SCAN can give a metal moments that are too large, or that the real one lacks, and can choose the wrong order."], "caution": "Some of these results are doubtful; see the notes after them.", "structure": {"cell": {"a": 4.887, "b": 6.739, "c": 4.892, "beta": 91.77}, "sites": [["Ca", "1a", 0, 0, 0], ["Bi", "2l", 0.5, 0.2537, 0.5], ["Ru", "1b", 0, 0.5, 0], ["O", "2m", 0.3157, 0, 0.6806], ["O", "2n", 0.2836, 0.5, 0.7112], ["O", "4o", 0.1905, 0.2832, 0.1867]], "relaxed_in": "r²SCAN", "starting_structure": "a calculated one from the Alexandria database"}, "values": {"sites": {"Ca": {"Vzz_1e21_V_per_m2": 4.78, "asymmetry": 0.27, "isotope": "43Ca", "quadrupole_coupling_size_MHz": 4.72, "highest_NQR_line_MHz": 1.0}, "Bi": {"Vzz_1e21_V_per_m2": 19.6, "asymmetry": 0.04, "Vzz_axis": "at 89° to its shortest bond (to O)", "isotope": "209Bi", "quadrupole_coupling_size_MHz": 200, "highest_NQR_line_MHz": 33.4}, "Ru": {"Vzz_1e21_V_per_m2": 9.61, "asymmetry": 0.46, "isotope": "101Ru", "quadrupole_coupling_size_MHz": 107, "highest_NQR_line_MHz": 30.9}, "O1": {"Vzz_1e21_V_per_m2": 12.6, "asymmetry": 0.41, "isotope": "17O", "quadrupole_coupling_size_MHz": 7.78, "highest_NQR_line_MHz": 2.26}, "O2": {"Vzz_1e21_V_per_m2": -13.8, "asymmetry": 0.06, "isotope": "17O", "quadrupole_coupling_size_MHz": 8.52, "highest_NQR_line_MHz": 2.55}, "O3": {"Vzz_1e21_V_per_m2": 11.1, "asymmetry": 0.37, "isotope": "17O", "quadrupole_coupling_size_MHz": 6.85, "highest_NQR_line_MHz": 2.0}}}, "ground_state": {"method": "r²SCAN", "program": "dft", "energy_above_hull_meV_per_atom": 94, "magnetic_order": "antiferromagnetic"}, "notes_on_the_results": {"notes": ["The gradients are for atoms at rest. Vzz is the tensor's principal value of largest size. A coupling is the size of eQVzz/h, for the isotope's tabulated quadrupole moment Q (Stone, IAEA, INDC(NDS)-0833, 2021, and for Bi arXiv:2503.19488). A site's number counts its element's sites in the structure's order.", "By Löwdin's projections in the DFT code, Bi's p orbital along the axis of Vzz holds 0.53 electrons, and the two across it 0.55 each on average. These counts move charge from anions to cations, so they compare only between sites with like neighbours, and to about 0.03 electron. In our tests an imbalance of under 0.2 electron followed the gradient poorly.", "At Ca, Ru, O1, O2 and O3, a coarser mesh of k-points may change the gradient by up to a quarter, or by 0.04 × 10²¹ V/m² where it is small.", "The remaining notes are on the crystal's structure and ground state.", "The crystal's structure is within 0.1 Å of space group Cmmm."]}, "run_times": {"this_property": ["r²SCAN single point with electric field gradients (24 atoms, 600 k-points, spin-polarised): 1.8 min on 16 vCPUs (Intel Xeon).", "r²SCAN single point with electric field gradients on a coarser k-mesh as a check (24 atoms, 288 k-points, spin-polarised): 2.5 min on 16 vCPUs (Intel Xeon).", "r²SCAN single point (24 atoms, 120 k-points, spin-polarised): 27 s on 16 vCPUs (AMD EPYC).", "Together these used 75 vCPU-minutes."]}}